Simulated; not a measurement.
{"formula": "MgScRhO4", "space_group": "Imma", "property": "band gap", "method": {"name": "HSE06, without phonons or spin–orbit coupling, but for the values that name the coupling", "program": "dft"}, "notes": ["If this gap lies between the filled and the empty d levels of Rh, excitations within that shell can absorb light far below it.", "Coordinates of k are in the reciprocal axes of the conventional cell."], "structure": {"cell": {"a": 6.171, "b": 6.168, "c": 8.376}, "sites": [["Mg", "4e", 0, 0.25, 0.6334], ["Sc", "4c", 0.25, 0.25, 0.25], ["Rh", "4a", 0, 0, 0], ["O", "8h", 0, 0.0215, 0.2471], ["O", "8i", 0.2249, 0.25, 0.9969]], "relaxed_in": "r²SCAN", "starting_structure": "a calculated one from the Alexandria database"}, "values": {"band_gap_eV": 2.87, "gap_type": "direct", "valence_top_at": "zone-boundary point k = (0, 0, 1)", "conduction_bottom_at": "zone-boundary point k = (0, 0, 1)", "least_direct_gap_eV": 2.87, "band_gap_with_spin_orbit_eV": 2.88}, "ground_state": {"method": "r²SCAN", "program": "dft", "energy_above_hull_meV_per_atom": 9, "band_gap_eV": 1.38, "magnetic_order": "none"}, "notes_on_the_results": {"notes": ["The gap with spin–orbit coupling is HSE06's, plus the 0.01 eV that the coupling adds to the gap in r²SCAN on this structure."], "on_the_method": {"known_error": "In our tests on 13 compounds of Ru, Rh or Os without moments, to which it gave under 2.3 eV, HSE06's gap was always wider than the measured one, by 0.35 eV on average."}}, "run_times": {"this_property": ["HSE06 single point with band energies (14 atoms, 108 k-points, bands at 2 k-points): 36 s on 16 vCPUs (AMD EPYC).", "r²SCAN+SOC single point with band energies (14 atoms, 4×4×4 k-mesh, with a search for the band edges over many further k-points): 10 s on 16 vCPUs (AMD EPYC).", "Together these used 12 vCPU-minutes.", "Of these, the runs added for a study of the band edges with spin–orbit coupling (methods run: r²SCAN+SOC) used 2.7 vCPU-minutes.", "A calculation may also rest on runs that weren't added for it."]}}